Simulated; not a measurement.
{"series": "RuCl2(CO)3* + AlCl3* → RuCl(CO)3* + AlCl4*, on the clean faces of conductors", "what_changes": "the face", "about": "These values are gathered from the members' own records, and the series may have further members that aren't given here. A pair of members is compared in the methods that have both. The methods disagree on it if two put it in opposite orders, each by more than any stated margin, and it's otherwise too close to tell if one is within that margin. Signs are counted likewise. A percentage is null where the mean size is within the margin. Agreement between methods doesn't show that they're right.", "quantities": [{"quantity": "the reaction's energy, in eV", "methods_and_checks": ["Plane-wave PAW DFT. rev-vdW-DF2 made the structures and vibrations, from starts that learned potentials proposed, and r²SCAN+rVV10, optB88-vdW and RPBE are single points on those structures. optB88-vdW is close kin to rev-vdW-DF2, so their agreement shows little, and RPBE has no dispersion, so it binds large fragments too weakly. A star marks what is adsorbed. Each fragment is alone in its cell on a clean face, where a film that grows is crowded and rough. Energies are electronic, with no zero-point energy unless they say so. Against 9 binding energies of H, O and small molecules on Ru, Rh and Ir, derived from measurements, the mean absolute error was 0.33 eV (29% of the mean size) in rev-vdW-DF2, 0.49 (43%) in r²SCAN+rVV10, 0.33 (29%) in optB88-vdW and 0.29 (25%) in RPBE. In rev-vdW-DF2, all of them were too strong. RPBE's error is mostly that of NH₃ and two alkanes, which it binds too weakly or not at all. In rev-vdW-DF2, 7 differences between them of over 0.2 eV (0.61 on average) were 25% off, and 100% had the right sign. So rev-vdW-DF2 missed our pass mark (0.2 eV and 25%, with differences under 50% off and 85% right in sign). Trends between faces are barely tested. No measured case had a halogen, a precursor or a large ligand, or was on Mo or a compound. In all 26 whole reactions that were checked against tabulated enthalpies (of metal halides, carbonyls and RuO₄), all four methods put the way from the gaseous precursor to the film too far uphill, by a mean 1.6 to 1.9 eV a molecule (47% to 57% of the mean size). Their spread doesn't show this error, and how it's shared among the steps is unknown."], "members": [{"member": "RuAl(100)", "rev-vdW-DF2": -0.81, "r²SCAN+rVV10": -0.82, "optB88-vdW": -0.67, "RPBE": -0.36}, {"member": "RuAl(110)", "rev-vdW-DF2": -0.2, "r²SCAN+rVV10": -0.19, "optB88-vdW": -0.23, "RPBE": -0.1}], "agreement": {"margin": 0.05, "all methods but RPBE": {"on_each_member's_sign": {"agree": 2, "disagree": 0}, "on_each_pair's_order": {"agree": 1, "disagree": 0}}, "all methods": {"on_each_member's_sign": {"agree": 2, "disagree": 0}, "on_each_pair's_order": {"agree": 1, "disagree": 0}}, "r²SCAN+rVV10 against rev-vdW-DF2": {"on_each_member's_sign": {"agree": 2, "disagree": 0}, "on_each_pair's_order": {"agree": 1, "disagree": 0}, "mean_difference": 0.0, "mean_absolute_difference_as_percent_of_the_mean_size": 2.0, "mean_absolute_difference_in_changes_between_members_as_percent_of_their_mean_size": 3.3}, "optB88-vdW against rev-vdW-DF2": {"on_each_member's_sign": {"agree": 2, "disagree": 0}, "on_each_pair's_order": {"agree": 1, "disagree": 0}, "mean_difference": 0.055, "mean_absolute_difference_as_percent_of_the_mean_size": 16.8, "mean_absolute_difference_in_changes_between_members_as_percent_of_their_mean_size": 27.9}, "RPBE against rev-vdW-DF2": {"on_each_member's_sign": {"agree": 2, "disagree": 0}, "on_each_pair's_order": {"agree": 1, "disagree": 0}, "mean_difference": 0.275, "mean_absolute_difference_as_percent_of_the_mean_size": 54.5, "mean_absolute_difference_in_changes_between_members_as_percent_of_their_mean_size": 57.4}}}, {"quantity": "the barrier, as the rise from the reactants to the highest of them, the top and the products, in eV", "methods_and_checks": ["Plane-wave PAW DFT. rev-vdW-DF2 made the structures and vibrations, from starts that learned potentials proposed, and r²SCAN+rVV10, optB88-vdW and RPBE are single points on those structures. optB88-vdW is close kin to rev-vdW-DF2, so their agreement shows little, and RPBE has no dispersion, so it binds large fragments too weakly. A star marks what is adsorbed. Each fragment is alone in its cell on a clean face, where a film that grows is crowded and rough. Energies are electronic, with no zero-point energy unless they say so. Against 15 barriers of small molecules on Ru, Rh, Ir and NiAl, derived from measurements (three are those of functionals that match molecular beams, one of them RPBE), the mean absolute error was 0.41 eV (46% of the mean size) in rev-vdW-DF2, 0.50 (55%) in r²SCAN+rVV10, 0.35 (39%) in optB88-vdW and 0.16 (18%) in RPBE. On average rev-vdW-DF2 put the 7 from the gas 0.56 eV (77%) too low, the 5 splittings on the surface 0.29 eV (31%) too low and the 3 recombinations 0.28 eV (22%) too high. In rev-vdW-DF2, 29 differences between them of over 0.2 eV (0.87 on average) were 58% off, and 86% had the right sign. So rev-vdW-DF2 missed our pass mark (0.2 eV and 25%, with differences under 50% off and 85% right in sign). RPBE met it. Trends between faces are barely tested. No measured case had a halogen, a precursor or a large ligand, or was on Mo or a silicide. In all 26 whole reactions that were checked against tabulated enthalpies (of metal halides, carbonyls and RuO₄), all four methods put the way from the gaseous precursor to the film too far uphill, by a mean 1.6 to 1.9 eV a molecule (47% to 57% of the mean size). Their spread doesn't show this error, and how it's shared among the steps is unknown."], "members": [{"member": "RuAl(100)", "note": "On the lowest proposed path DFT couldn't converge this step's saddle, so the barrier is only an estimate, which may be too high or too low.", "rev-vdW-DF2": 0.2, "r²SCAN+rVV10": 0.26, "optB88-vdW": 0.22, "RPBE": 0.52}, {"member": "RuAl(110)", "rev-vdW-DF2": 1.67, "r²SCAN+rVV10": 2.01, "optB88-vdW": 1.44, "RPBE": 1.68}], "agreement": {"margin": 0.05, "all methods but RPBE": {"on_each_member's_sign": {"agree": 2, "disagree": 0}, "on_each_pair's_order": {"agree": 1, "disagree": 0}}, "all methods": {"on_each_member's_sign": {"agree": 2, "disagree": 0}, "on_each_pair's_order": {"agree": 1, "disagree": 0}}, "r²SCAN+rVV10 against rev-vdW-DF2": {"on_each_member's_sign": {"agree": 2, "disagree": 0}, "on_each_pair's_order": {"agree": 1, "disagree": 0}, "mean_difference": 0.2, "mean_absolute_difference_as_percent_of_the_mean_size": 21.4, "mean_absolute_difference_in_changes_between_members_as_percent_of_their_mean_size": 19.0}, "optB88-vdW against rev-vdW-DF2": {"on_each_member's_sign": {"agree": 2, "disagree": 0}, "on_each_pair's_order": {"agree": 1, "disagree": 0}, "mean_difference": -0.105, "mean_absolute_difference_as_percent_of_the_mean_size": 13.4, "mean_absolute_difference_in_changes_between_members_as_percent_of_their_mean_size": 17.0}, "RPBE against rev-vdW-DF2": {"on_each_member's_sign": {"agree": 2, "disagree": 0}, "on_each_pair's_order": {"agree": 1, "disagree": 0}, "mean_difference": 0.165, "mean_absolute_difference_as_percent_of_the_mean_size": 17.6, "mean_absolute_difference_in_changes_between_members_as_percent_of_their_mean_size": 21.1}}}]}